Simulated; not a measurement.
{"material": "amorphous Si₈₁Ca₁₉ oxynitride with 57% N", "family": "silicate glasses and oxynitrides", "design": {"base": "Si", "second": "Ca", "second_percent": 19, "third": null, "third_percent": 0, "fourth": null, "fourth_percent": 0, "nitrogen": 57}, "nominal_atomic_percent": {"Ca": 7.89, "N": 33.33, "O": 25.15, "Si": 33.63}, "method": "One cell of this glass, which learned potentials quenched from the melt and DFT then relaxed. One cell's values scatter about the glass's. Springs kept the hot anions from pairing. So fast a quench leaves more disorder than a real glass has, and the composition may really crystallise or unmix. VASP then calculated the cells in r²SCAN+rVV10 at one k-point, without spin. A cell counts as relaxed if no force is over 0.15 eV/Å. A learned potential proposes how the ions follow a strain or a field, and directions in which it slides are pinned. That can leave one cell's modulus a fifth too high. The moduli are Voigt's averages, an upper bound. Neighbours are counted within 1.32 times the cation's usual distance to its three nearest anions, and their means are over the cations. The mean bond length averages each kind of bond's median. The formation energy is from the elements' crystals and molecules, whose runs had their own cutoff and k-meshes, with no correction. The electrons' responses are plain r²SCAN's. The spectrum is of independent electrons on a finer mesh, with the empty bands raised by HSE06's shift. Tauc's line is fitted where α is 30,000 to 200,000 per cm, and no gap is given where it ends well below the cells' lowest transitions. The index is at 633 nm, from ε∞ in a finite field, with that spectrum's dispersion.", "check_against_measurements": {"summary": "Against measurements on dense films and bulk glasses of oxides and oxynitrides, this method's mean error, and its root-mean-square error in a change, were: density 1% low and 5% (45 cases); Young's modulus 18% low and 21% (29 cases); index 1% high and 3% (34 cases); dielectric constant κ 3% low and 37% (76 cases); Tauc gap 13% low and 23% (31 cases, and 1 with no value). Over amorphous materials of all sorts, they were 1% high and 2% for 50 bond lengths, and 1% high and 13% for 53 coordination numbers. No formation energy or thermal conductivity was compared.", "properties": {"density": {"bar": "met", "least_change_taken_as_resolved": "12%"}, "Young's modulus": {"bar": "missed, with an error in a change of 21% (23% among films), against a bar of 11% and 64% for predicting no change", "least_change_taken_as_resolved": "26%"}, "refractive index": {"bar": "missed, with an error in a change of 4.1% among films, against a bar of 3.5% and 19% for predicting no change", "least_change_taken_as_resolved": "7%"}, "dielectric constant κ": {"bar": "missed, with an error in a change of 37% (45% among films), against a bar of 15% and 90% for predicting no change", "least_change_taken_as_resolved": "57%"}, "Tauc gap": {"bar": "missed, with an error in a change of 23%, against a bar of 9% and 39% for predicting no change", "least_change_taken_as_resolved": "26%"}, "mean bond length": {"bar": "missed, with an error in a change of 2.7% among films, against a bar of 2% and 22% for predicting no change", "least_change_taken_as_resolved": "4%"}, "mean coordination number": {"bar": "missed, with an error in a change of 13% (15% among films), against a bar of 10% and 69% for predicting no change", "least_change_taken_as_resolved": "17%"}}}, "atoms_in_the_cell": {"Ca": 8, "N": 32, "O": 26, "Si": 33}, "density_g_per_cm3": 2.815, "youngs_modulus_gpa": 140.019, "mean_coordination": 4.317, "mean_bond_length_angstrom": 1.902, "formation_energy_ev_per_atom": -1.94, "bulk_modulus_gpa": 100.182, "shear_modulus_gpa": 55.254, "failures": [], "structure_from_the_learned_potential": {"cubic_cell_side_angstrom": 10.768, "positions_angstrom": {"Ca": [[5.41, 8.873, 9.044], [6.756, 5.349, 7.444], [1.971, 4.804, 2.495], [0.93, 0.647, 3.203], [10.743, 9.748, 6.537], [0.477, 5.257, 9.506], [0.156, 1.047, 10.158], [5.733, 0.232, 3.367]], "N": [[4.763, 2.017, 1.247], [4.292, 8.929, 4.887], [8.714, 1.627, 8.289], [3.961, 0.051, 10.08], [2.186, 0.142, 5.517], [7.704, 4.13, 9.353], [5.041, 4.773, 0.583], [8.876, 5.245, 0.844], [2.091, 7.483, 8.944], [8.998, 3.829, 2.915], [8.271, 6.881, 3.195], [2.536, 2.466, 3.104], [8.575, 6.222, 6.078], [5.97, 7.673, 7.102], [10.422, 3.446, 8.415], [4.371, 7.372, 10.497], [7.342, 8.599, 5.189], [9.363, 1.122, 3.242], [3.847, 9.859, 2.249], [9.714, 10.45, 0.903], [5.983, 4.188, 5.715], [10.274, 8.083, 4.775], [2.025, 7.798, 3.179], [2.01, 8.974, 0.416], [1.817, 6.296, 0.689], [2.217, 3.08, 5.811], [1.413, 10.23, 8.766], [7.463, 9.677, 2.517], [2.021, 0.869, 1.027], [7.013, 10.116, 7.829], [9.339, 2.856, 5.621], [3.587, 4.615, 4.426]], "O": [[9.468, 2.695, 0.112], [2.084, 8.336, 6.342], [10.464, 8.504, 9.86], [8.342, 8.023, 0.625], [9.145, 6.295, 8.931], [0.305, 1.287, 6.88], [7.14, 2.931, 1.209], [6.132, 7.219, 1.711], [6.774, 6.481, 10.028], [4.385, 2.808, 9.525], [5.45, 6.576, 4.465], [2.744, 5.74, 6.956], [3.054, 5.133, 9.476], [0.285, 6.689, 7.357], [6.401, 1.174, 9.633], [2.788, 1.506, 7.886], [7.115, 2.026, 4.332], [6.324, 1.812, 6.974], [2.613, 3.481, 0.62], [10.752, 5.931, 2.969], [4.672, 1.958, 4.843], [8.975, 8.437, 7.435], [3.847, 9.911, 7.516], [1.284, 5.775, 4.955], [5.714, 4.215, 3.027], [10.661, 8.065, 1.659]], "Si": [[3.812, 4.048, 10.379], [8.961, 3.057, 9.239], [7.142, 0.952, 8.127], [4.975, 1.481, 10.294], [1.468, 7.738, 1.474], [1.884, 1.535, 6.512], [9.175, 5.565, 2.574], [7.521, 8.022, 2.074], [5.559, 6.455, 0.385], [6.123, 2.555, 5.556], [5.282, 4.956, 4.436], [9.854, 2.435, 7.106], [3.142, 9.621, 6.05], [1.283, 8.833, 9.636], [9.748, 8.825, 0.527], [3.418, 8.775, 3.395], [8.764, 10.707, 2.252], [1.868, 7.061, 7.335], [9.416, 6.826, 7.36], [2.398, 4.813, 5.661], [8.643, 7.421, 4.829], [3.01, 10.288, 0.785], [5.69, 3.518, 1.579], [3.341, 2.864, 4.494], [8.642, 3.545, 1.252], [2.968, 0.063, 8.611], [2.934, 6.659, 10.201], [8.775, 2.484, 4.133], [2.991, 2.124, 1.546], [8.136, 5.573, 10.06], [0.594, 7.027, 4.112], [5.746, 7.865, 5.424], [7.369, 8.79, 6.948]]}}, "structure_relaxed_by_dft": {"cubic_cell_side_angstrom": 10.76, "positions_angstrom": {"Ca": [[5.413, 8.865, 9.04], [6.769, 5.343, 7.432], [1.987, 4.822, 2.502], [0.924, 0.664, 3.194], [10.754, 9.74, 6.525], [0.481, 5.254, 9.506], [0.146, 1.031, 10.153], [5.731, 0.182, 3.441]], "N": [[4.75, 2.019, 1.243], [4.289, 8.922, 4.889], [8.714, 1.625, 8.29], [3.958, 0.046, 10.077], [2.189, 0.142, 5.513], [7.704, 4.125, 9.353], [5.039, 4.763, 0.573], [8.865, 5.242, 0.845], [2.085, 7.476, 8.934], [8.986, 3.827, 2.918], [8.265, 6.881, 3.189], [2.527, 2.471, 3.099], [8.567, 6.23, 6.066], [5.97, 7.671, 7.099], [10.421, 3.445, 8.406], [4.368, 7.372, 10.482], [7.333, 8.608, 5.178], [9.346, 1.129, 3.232], [3.861, 9.842, 2.249], [9.703, 10.441, 0.904], [5.983, 4.195, 5.708], [10.268, 8.089, 4.77], [2.022, 7.775, 3.17], [2.005, 8.964, 0.419], [1.816, 6.284, 0.683], [2.202, 3.08, 5.802], [1.411, 10.222, 8.758], [7.445, 9.67, 2.506], [2.017, 0.863, 1.028], [7.003, 10.111, 7.824], [9.336, 2.86, 5.619], [3.588, 4.614, 4.426]], "O": [[9.476, 2.695, 0.12], [2.08, 8.334, 6.335], [10.455, 8.488, 9.854], [8.324, 8.019, 0.618], [9.135, 6.291, 8.919], [0.305, 1.281, 6.873], [7.136, 2.921, 1.205], [6.123, 7.2, 1.714], [6.767, 6.48, 10.019], [4.372, 2.797, 9.514], [5.44, 6.584, 4.452], [2.751, 5.74, 6.949], [3.055, 5.132, 9.455], [0.284, 6.682, 7.344], [6.403, 1.18, 9.633], [2.791, 1.504, 7.877], [7.111, 2.016, 4.343], [6.319, 1.812, 6.978], [2.602, 3.488, 0.619], [10.744, 5.92, 2.968], [4.669, 1.958, 4.848], [8.977, 8.444, 7.42], [3.847, 9.894, 7.515], [1.287, 5.774, 4.948], [5.719, 4.218, 3.021], [10.643, 8.051, 1.653]], "Si": [[3.806, 4.045, 10.363], [8.961, 3.056, 9.237], [7.14, 0.953, 8.13], [4.972, 1.476, 10.293], [1.458, 7.725, 1.469], [1.884, 1.537, 6.505], [9.165, 5.559, 2.575], [7.51, 8.011, 2.072], [5.548, 6.449, 0.381], [6.12, 2.56, 5.563], [5.279, 4.961, 4.427], [9.853, 2.429, 7.103], [3.146, 9.614, 6.045], [1.28, 8.827, 9.63], [9.732, 8.814, 0.525], [3.426, 8.743, 3.384], [8.748, 10.701, 2.248], [1.866, 7.056, 7.329], [9.409, 6.828, 7.354], [2.397, 4.809, 5.658], [8.637, 7.429, 4.818], [3.011, 10.273, 0.793], [5.685, 3.511, 1.577], [3.335, 2.862, 4.488], [8.633, 3.542, 1.257], [2.971, 0.062, 8.609], [2.932, 6.654, 10.188], [8.765, 2.487, 4.133], [2.978, 2.126, 1.54], [8.129, 5.573, 10.053], [0.596, 7.026, 4.104], [5.739, 7.866, 5.422], [7.365, 8.79, 6.94]]}}, "run_times": ["melt and quench on the learned potential PET-MAD-S 1.6 (with VASP's single points, to correct its pressure), 6 runs (99 to 104 atoms): 3,250 to 8,914 s each on 4 vCPUs (AMD EPYC, Intel Xeon).", "r²SCAN+rVV10 relaxation in VASP, 6 runs (99 to 104 atoms): 212 to 688 s each on 16 vCPUs (AMD EPYC, Intel Xeon).", "r²SCAN response to a field in VASP, 4 runs (101 to 104 atoms): 984 to 1,497 s each on 16 vCPUs (AMD EPYC, Intel Xeon).", "r²SCAN+rVV10 force constants in VASP, 4 runs (101 to 104 atoms): 544 to 842 s each on 16 vCPUs (AMD EPYC).", "r²SCAN+rVV10 elastic constants in VASP, 6 runs (99 to 104 atoms): 649 to 1,099 s each on 16 vCPUs (AMD EPYC).", "HSE06 levels in VASP, 4 runs (101 to 104 atoms): 145 to 212 s each on 16 vCPUs (AMD EPYC).", "r²SCAN optical spectrum in VASP, 4 runs (101 to 104 atoms): 595 to 949 s each on 16 vCPUs (AMD EPYC)."]}